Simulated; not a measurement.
{"formula": "Cs2NaCo(CN)6", "space_group": "P2_1/c", "property": "orbital make-up of the electronic states", "method": {"name": "r²SCAN, with Löwdin's projections of the states", "program": "our DFT code", "known_error": "In our tests on 61 crystals, our DFT code and VASP agreed within 0.05 eV on a centre and 1 point on a share nine times in ten, but another choice of orbitals often changes a share by 10 to 60% of itself, and typically moves a centre by 0.1 eV, or by 0.3 for an early metal's d and 0.7 for a metal's p."}, "notes": ["Our DFT code projects the states on free atoms' orbitals, made orthogonal by Löwdin's method, and our own script averages over energy, so counts and shares are approximate.", "A shell's centre is the mean energy of the middle 80% of its filled states, over all its element's atoms, and its marks are the means around their 10% and 90% points. Its count includes its share of the bonds, so a formally empty shell has one too.", "What a shell has below the lowest energy that is counted, as in the 2s bands of N, O and F, is left out, so its count can be short.", "Energies are from the valence-band top, and states are counted down to −12 eV, or −17 for Cs 5p. A shell may have gaps between its marks, so its centre is a mean and needn't be a level. Weight in a distant band can pull a mark far out, and the centre too.", "The shares of the highest filled and the lowest empty state are means over any states that are degenerate with them. Those within 0.3 eV can differ, since a flatter band nearby can outweigh that state.", "The empty d shell of Cs isn't projected on, so the other atoms' shares take in part of that weight.", "These states are calculated without spin–orbit coupling, which would split Cs 5p.", "The remaining notes are on the crystal's structure and ground state.", "The gap in r²SCAN is typically 20 to 30% too narrow, by our tests.", "r²SCAN puts the magnetic metals Cr, Fe and Co too low in energy beside many of their compounds, so this crystal's energy above the hull may be too high."], "caution": "Some of these results are doubtful; see the notes after them.", "structure": {"cell": {"a": 7.474, "b": 7.702, "c": 13.078, "beta": 124.71}, "sites": [["Cs", "4e", 0.2366, 0.0492, 0.75], ["Na", "2a", 0, 0, 0], ["Co", "2d", 0.5, 0, 0.5], ["C", "4e", 0.2778, 0.1418, 0.479], ["C", "4e", 0.3338, 0.6976, 0.9757], ["C", "4e", 0.3737, 0.0084, 0.3288], ["N", "4e", 0.1388, 0.2295, 0.465], ["N", "4e", 0.2299, 0.6796, 0.4593], ["N", "4e", 0.2956, 0.0158, 0.2225]], "relaxed_in": "r²SCAN", "starting_structure": "a calculated one from the Materials Project"}, "values": {"filled_shells": {"Cs 5p": {"electrons_per_atom": 6.0, "centre_eV": -6.09, "lower_mark_eV": -6.2, "upper_mark_eV": -5.6}, "Co 3d": {"electrons_per_atom": 7.6, "centre_eV": -1.53, "lower_mark_eV": -4.9, "upper_mark_eV": 0.0}, "C 2p": {"electrons_per_atom": 2.5, "centre_eV": -2.72, "lower_mark_eV": -5.8, "upper_mark_eV": -1.1}, "N 2p": {"electrons_per_atom": 3.6, "centre_eV": -1.9, "lower_mark_eV": -3.8, "upper_mark_eV": -0.6}}, "shares_within_0.3_eV_of_the_valence_band_top_percent": {"Co 3d": 69, "N 2p": 27, "C 2p": 3, "the rest": 1}, "shares_within_0.3_eV_of_the_conduction_band_bottom_percent": {"Co 3d": 44, "C 2p": 12, "N 2p": 4, "the rest": 41}, "shares_of_the_highest_filled_state_percent": {"Co 3d": 68, "N 2p": 27, "C 2p": 4, "the rest": 1}, "shares_of_the_lowest_empty_state_percent": {"Co 3d": 45, "C 2p": 12, "N 2p": 2, "the rest": 41}}, "ground_state": {"method": "r²SCAN", "program": "our DFT code", "energy_above_hull_meV_per_atom": 27, "magnetic_order": "none"}, "notes_on_the_results": {"notes": ["The highest energy at which Cs 5p holds most of the states is −6.00 eV, and the next band begins 0.80 eV above that.", "The rest of the states lies in shells that aren't named, such as most elements' outer s, or in no orbital, as between the atoms. At the conduction-band bottom it is so large that the named shells are a poor description. Most metals' empty p shells aren't projected on, so their neighbours' counts and shares take in part of that weight."]}, "run_times": {"this_property": ["Our DFT code, r²SCAN single point with density of states (32 atoms, 48 k-points, 384-point k-mesh for the density of states): 99 s on 16 vCPUs (AMD EPYC)."]}}